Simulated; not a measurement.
{"formula": "AuSn", "space_group": "P6_3/mmc", "property": "relaxed structure and ground state", "method": {"name": "r²SCANh", "program": "dft", "in_general": "The crystal is relaxed with density functional theory in a plane-wave PAW code, using r²SCANh, a hybrid of r²SCAN with a tenth of exact exchange, with spin. DFT starts from a learned potential's guess (PET-MAD or PET-OMat) where that lies near the starting structure, and from the starting structure too where the guess goes far. A few collinear magnetic orders are tried wherever a moment survives, and the relaxation keeps the starting symmetry unless such an order lowers it. All this is at 0 K, for perfectly ordered crystals, without zero-point energy, spin–orbit coupling, a Hubbard U or long-range dispersion forces. Here r²SCAN relaxes each crystal first and searches its magnetic orders. r²SCANh then relaxes it again on a coarser k-mesh, and its energy is corrected to the usual mesh by the change that r²SCAN shows between the two. That leaves an error of about 2 meV per atom in an insulator, and up to 20 in a metal. Where both functionals give a crystal no moments and a gap of over 0.15 eV, and r²SCAN shows that the coarser mesh displaces its structure, that is corrected in the same way."}, "notes": ["r²SCANh began from r²SCAN's result, and ran on a coarser k-mesh. Its energy is corrected to the usual mesh by the change that r²SCAN shows between the two, which in a metal leaves it uncertain by 5 to 20 meV per atom."], "structure": {"cell": {"a": 4.354, "c": 5.594}, "sites": [["Au", "2a", 0, 0, 0], ["Sn", "2c", "1/3", "2/3", 0.25]], "relaxed_in": "r²SCANh", "starting_structure": "a measured one from the Crystallography Open Database", "before_relaxation": {"space_group": "P6_3/mmc", "cell": {"a": 4.323, "c": 5.523}, "sites": [["Au", "2a", 0, 0, 0], ["Sn", "2c", "1/3", "2/3", 0.25]]}}, "values": {"volume_Å3_per_atom": 22.95, "density_g_per_cm3": 11.42, "formation_energy_eV_per_atom": -0.109, "band_gap_eV": 0.0, "magnetic_order": "none"}, "measured": ["Measured at an unlisted temperature: a = 4.323 Å and c = 5.523 Å (Zeitschrift für Physikalische Chemie, Abteilung B: Chemie der Elementarprozesse, Aufbau der Materie 14, 91, 1931; COD 1510301). Cells that old were often given in kX units, and so may be 0.2% too short. The relaxed volume is 2.7% larger."], "notes_on_the_results": {"notes": ["Relaxed AuSn: space group P6_3/mmc, 4 atoms in the primitive cell, 22.95 Å³ per atom, 11.42 g/cm³", "Neighbours: Au has 2 Au at 2.80 Å and 6 Sn at 2.88 Å. Sn has 6 Au at 2.88 Å. The shortest Sn–Sn distance is 3.76 Å.", "Formation energy: −0.109 eV per atom, from fcc Au (space group Fm-3m) and grey Sn (space group Fd-3m).", "Magnetism: no moments. No lower state with moments came from a search in r²SCAN.", "r²SCAN had relaxed the crystal to 23.00 Å³ per atom.", "Band gap (r²SCANh): none, so it is a metal."]}, "run_times": {"this_calculation": ["r²SCAN single point, 6 runs (4 atoms): from 4 s (448 k-points, spin-polarised, light settings) to 12 s (2,700 k-points) on 4 vCPUs, summing to 44 s.", "r²SCAN relaxation (4 atoms, 567 k-points, 4 steps): 7 s on 16 vCPUs (AMD EPYC).", "r²SCAN relaxation (4 atoms, 2,700 k-points, 5 steps): 27 s on 4 vCPUs (Intel Xeon 6975P-C).", "r²SCANh relaxation (4 atoms, 294 k-points, 4 steps): 1.9 min on 16 vCPUs (Intel Xeon).", "Together these used 38 vCPU-minutes."]}}